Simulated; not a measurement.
{"material": "amorphous SiO₂/largely crystalline HfO₂ with an oxide layer of 75% Nb and 25% Th", "family": "dipole layers between amorphous silica and largely crystalline hafnia", "design": {"dopant": "Nb", "codopant": "Th", "share": 25}, "added_cations_1e14_per_cm2": {"Nb": 5.44, "Th": 1.81}, "method": "Learned potentials made this structure. NEP89 quenched the two films, and PET-MAD relaxed them, and then, with every mass set to 25 u, melted the middle of the stack at 5000 K, held it at 3200 K for 4.5 ps, cooled it to 1400 K in 9 ps and then to 100 K, and relaxed it. r²SCAN at 500 eV (PAW, Γ point, dipole correction) then relaxed it for up to 12 steps, towards 0.12 eV/Å. Atoms tagged 0 stayed where the potentials put them, and those tagged 2 moved as one body. The undoped stacks' and crystalline oxides' values were calculated beforehand in the DFT code, with the same PAW files. A threshold shift is the vacuum step of a blank, which is the same stack with a layer of HfO₂, less this stack's.", "check_against_measurements": "This method missed its check: for six elements, differences between mean shifts were 0.32 V off, where 0.25 was allowed and predicting no change gives 0.44. That supports a large change's direction, and not its size. The other quantities are unchecked. No measured shift was compared for Nb. No measured shift was compared for Th.", "limits": "There is no silicon channel, gate metal or fixed charge, and the layer was put at the interface by hand. The potentials have no explicit long-range electrostatics. PET-MAD's energies favour large dipoles more than r²SCAN's do, so it probably exaggerates differences between layers. The slab's free faces can set its gap. The melt's height is fixed by an assumed volume for each oxide, which the added thickness mostly repeats.", "note": "This is one small glass. Its step scatters from glass to glass by 0.6 to 1.2 V, depending on the layer, so only the mean of many is a prediction. A state's shares are as the DFT code divides it among the atoms, and another division would give other shares.", "zero_of_the_shifts": "The blank only adds HfO₂ to HfO₂, which should shift nothing, yet its vacuum step lies 0.26 ± 0.05 V from that of the stack with no layer, for an unknown cause. So the zero of these shifts is unsure by about that much, and those from the blank were mostly more negative than the measured ones. This layer's mean shift is negative from the blank and positive from the stack with no layer, so the calculation doesn't show which way it moves a threshold.", "threshold_shift_of_all_cells_V": {"mean": -0.131, "standard_error": 0.058, "cells": 126, "mean_from_the_stack_with_no_layer": 0.15}, "r2SCAN": {"vacuum_step_hafnia_less_silica_eV": -1.003, "slab_gap_eV": 3.681, "highest_filled_state_shares": {"O": 0.95, "Si": 0.0, "Hf": 0.04, "Nb": 0.0, "Th": 0.0}, "lowest_empty_state_shares": {"O": 0.32, "Si": 0.0, "Hf": 0.05, "Nb": 0.57, "Th": 0.05}, "threshold_shift_V": -0.677, "largest_force_left_eV_per_angstrom": 0.098, "dopants": {"Nb": {"effective_coordination_number": 4.1, "oxygen_bond_angstrom": 1.892, "share_of_its_oxygens_on_Si": 0.23, "share_of_its_oxygens_on_Hf": 0.54}, "Th": {"effective_coordination_number": 4.8, "oxygen_bond_angstrom": 2.29, "share_of_its_oxygens_on_Si": 0.36, "share_of_its_oxygens_on_Hf": 0.09}}, "Si_O_Si_bridges": 40, "oxygens_on_one_Si": 16, "O_O_bonds": 0}, "structure_from_the_learned_potentials": {"cell_angstrom": [10.5, 10.5, 30.0], "elements": "O O Si O O Si O Si Si O O O Si O O O O O O O O O O Si O O O O O Si Si O Si Si O O O O Si O O O O Si Si O Si Si Si O O Si Si O Si O O O Si O O O Si O Si O O Si O O O Si O O Hf O O O Hf O Hf O O O O O O Hf O O Hf O O O O O Hf O Hf O Hf O Hf O Hf Hf O Hf Hf Hf O Hf O O Hf O O Hf O Hf O Hf O O O O O O O O Hf Hf O Hf O O O O Hf O Hf O O O O O O O O O Nb Nb O O O O O O Th O Nb Th Nb O O O O Nb Nb O O", "tags": "101110010000011110111100011001100101111000100010100000101101001000011010121221211211122112111121122211222212222121212122112212211112111222211212111111111111111111111111111", "positions_angstrom": [[6.855, 7.524, 11.365], [4.267, 9.809, 8.836], [5.52, 0.383, 17.393], [9.21, 9.369, 13.813], [3.506, 4.703, 16.75], [1.011, 0.326, 6.789], [6.202, 9.382, 6.916], [9.69, 9.685, 12.331], [4.406, 6.244, 7.258], [1.91, 1.123, 5.688], [3.037, 5.492, 7.648], [6.726, 3.792, 5.228], [10.164, 8.204, 6.676], [1.146, 6.817, 10.104], [1.464, 2.66, 11.763], [3.923, 3.184, 10.969], [10.344, 2.992, 13.712], [7.624, 4.59, 7.646], [2.368, 9.104, 10.466], [7.655, 1.093, 13.858], [7.06, 1.427, 11.18], [2.681, 1.162, 10.027], [8.337, 10.475, 7.906], [10.288, 6.881, 9.218], [7.386, 8.302, 8.955], [1.909, 3.764, 9.395], [8.625, 9.424, 11.127], [5.408, 3.419, 7.51], [9.9, 5.67, 8.212], [6.537, 1.321, 12.729], [5.729, 6.802, 12.212], [10.489, 1.35, 7.494], [3.357, 1.663, 6.214], [1.611, 7.902, 11.216], [8.288, 2.269, 6.575], [5.337, 0.224, 12.758], [4.845, 7.969, 12.862], [3.604, 4.298, 13.523], [7.988, 8.103, 10.435], [9.252, 4.658, 5.724], [2.946, 2.609, 7.495], [0.332, 9.541, 6.063], [3.97, 10.4, 17.308], [2.288, 4.052, 7.824], [7.985, 3.82, 6.256], [8.599, 2.178, 9.21], [2.445, 2.683, 10.491], [4.647, 9.438, 7.295], [2.789, 10.214, 9.362], [0.233, 6.815, 6.041], [1.908, 10.267, 8.013], [6.268, 4.406, 8.499], [8.918, 1.454, 7.813], [4.84, 5.424, 5.892], [7.759, 2.715, 10.479], [10.433, 8.205, 8.29], [6.126, 1.038, 18.778], [6.554, 3.758, 9.951], [7.622, 9.087, 7.57], [9.122, 6.96, 10.321], [4.16, 0.255, 6.442], [5.475, 5.844, 8.466], [0.646, 1.824, 12.904], [4.175, 7.852, 7.048], [10.364, 5.351, 6.68], [8.543, 8.26, 6.517], [1.026, 4.237, 6.823], [5.102, 9.356, 13.667], [6.11, 2.912, 13.008], [4.233, 2.712, 5.298], [8.56, 3.579, 11.569], [5.255, 3.833, 5.913], [6.032, 3.553, 18.298], [6.622, 0.84, 24.711], [5.51, 2.638, 20.147], [6.625, 4.339, 24.721], [1.371, 0.838, 24.712], [5.869, 1.581, 16.305], [2.666, 9.58, 24.343], [8.767, 6.084, 20.455], [3.706, 6.259, 20.683], [9.392, 2.588, 22.952], [3.567, 2.637, 19.94], [0.088, 9.582, 18.873], [0.832, 0.266, 16.747], [9.064, 7.84, 24.764], [6.67, 6.086, 22.76], [3.49, 8.962, 18.88], [5.335, 0.866, 21.174], [6.667, 9.589, 22.754], [0.322, 6.15, 20.284], [2.632, 10.406, 19.869], [2.418, 8.2, 17.28], [2.273, 6.261, 15.187], [6.671, 2.596, 22.758], [0.302, 3.144, 16.44], [7.027, 8.059, 17.923], [1.419, 6.084, 22.76], [2.669, 2.583, 24.346], [6.623, 7.841, 24.713], [6.734, 9.983, 20.524], [3.919, 6.66, 18.74], [7.918, 9.586, 24.338], [4.139, 9.582, 22.952], [0.005, 0.837, 23.238], [7.919, 2.586, 24.342], [7.913, 8.741, 19.501], [7.919, 6.086, 24.345], [2.668, 6.081, 24.347], [0.004, 7.836, 23.239], [3.812, 7.834, 24.77], [1.771, 2.891, 20.596], [3.817, 4.332, 24.772], [2.142, 4.934, 20.345], [5.253, 7.834, 23.242], [0.041, 7.896, 21.176], [4.141, 6.084, 22.959], [7.991, 10.042, 15.233], [1.371, 7.833, 24.715], [0.008, 4.337, 23.242], [8.755, 8.456, 16.682], [0.207, 8.405, 17.341], [9.064, 0.834, 24.763], [9.39, 9.588, 22.946], [6.663, 6.254, 18.861], [3.812, 0.828, 24.765], [1.421, 2.593, 22.759], [5.14, 4.614, 21.03], [10.421, 4.099, 21.077], [7.479, 3.801, 20.536], [0.988, 9.67, 20.627], [5.258, 4.336, 23.246], [0.85, 8.554, 15.227], [9.106, 2.518, 20.43], [2.482, 7.869, 20.437], [4.144, 2.586, 22.958], [1.417, 9.584, 22.756], [9.067, 4.335, 24.766], [5.253, 0.834, 23.24], [5.408, 7.38, 21.124], [2.551, 0.199, 15.603], [1.374, 4.336, 24.72], [5.285, 7.158, 16.513], [9.392, 6.086, 22.956], [0.379, 8.555, 12.115], [0.522, 2.368, 19.099], [6.485, 9.11, 14.421], [6.403, 5.563, 13.081], [1.652, 1.184, 14.005], [7.67, 3.88, 15.76], [7.004, 5.734, 20.579], [10.283, 1.722, 17.386], [5.454, 9.048, 19.045], [2.257, 7.128, 12.48], [8.659, 2.601, 18.432], [10.181, 5.97, 13.958], [4.719, 5.864, 11.33], [8.068, 0.91, 20.718], [2.19, 3.704, 15.218], [3.774, 9.576, 14.543], [4.844, 4.192, 12.246], [8.466, 4.229, 13.657], [7.148, 2.743, 17.118], [0.266, 1.049, 21.164], [6.582, 9.768, 16.877], [3.155, 2.002, 15.952], [8.672, 1.148, 16.46], [3.637, 6.539, 16.852], [1.09, 7.162, 14.05], [10.268, 0.686, 12.148], [0.254, 6.711, 18.408]]}, "structure_after_r2SCAN": {"cell_angstrom": [10.5, 10.5, 30.0], "elements": "O O Si O O Si O Si Si O O O Si O O O O O O O O O O Si O O O O O Si Si O Si Si O O O O Si O O O O Si Si O Si Si Si O O Si Si O Si O O O Si O O O Si O Si O O Si O O O Si O O Hf O O O Hf O Hf O O O O O O Hf O O Hf O O O O O Hf O Hf O Hf O Hf O Hf Hf O Hf Hf Hf O Hf O O Hf O O Hf O Hf O Hf O O O O O O O O Hf Hf O Hf O O O O Hf O Hf O O O O O O O O O Nb Nb O O O O O O Th O Nb Th Nb O O O O Nb Nb O O", "tags": "101110010000011110111100011001100101111000100010100000101101001000011010121221211211122112111121122211222212222121212122112212211112111222211212111111111111111111111111111", "positions_angstrom": [[6.856, 7.59, 11.394], [4.267, 9.809, 8.836], [5.357, 0.572, 17.324], [9.06, 9.462, 13.741], [3.337, 4.901, 16.732], [1.011, 0.326, 6.789], [6.202, 9.382, 6.916], [9.615, 9.78, 12.29], [4.406, 6.244, 7.258], [1.91, 1.123, 5.688], [3.037, 5.492, 7.648], [6.726, 3.792, 5.228], [10.164, 8.204, 6.676], [1.13, 6.85, 10.126], [1.421, 2.703, 11.725], [3.892, 3.269, 10.948], [10.29, 3.095, 13.675], [7.624, 4.59, 7.646], [2.348, 9.142, 10.474], [7.549, 1.235, 13.849], [7.022, 1.471, 11.179], [2.696, 1.191, 10.022], [8.337, 10.475, 7.906], [10.288, 6.881, 9.218], [7.386, 8.302, 8.955], [1.875, 3.771, 9.377], [8.624, 9.476, 11.041], [5.408, 3.419, 7.51], [9.9, 5.67, 8.212], [6.444, 1.443, 12.706], [5.65, 6.929, 12.19], [10.489, 1.35, 7.494], [3.357, 1.663, 6.214], [1.573, 7.957, 11.234], [8.288, 2.269, 6.575], [5.216, 0.384, 12.742], [4.765, 8.14, 12.76], [3.496, 4.377, 13.509], [7.983, 8.123, 10.431], [9.252, 4.658, 5.724], [2.946, 2.609, 7.495], [0.332, 9.541, 6.063], [3.812, 10.575, 17.246], [2.288, 4.052, 7.824], [7.985, 3.82, 6.256], [8.599, 2.178, 9.21], [2.432, 2.712, 10.482], [4.647, 9.438, 7.295], [2.791, 10.237, 9.365], [0.233, 6.815, 6.041], [1.908, 10.267, 8.013], [6.268, 4.406, 8.499], [8.918, 1.454, 7.813], [4.84, 5.424, 5.892], [7.753, 2.735, 10.471], [10.433, 8.205, 8.29], [5.948, 1.24, 18.709], [6.552, 3.771, 9.943], [7.622, 9.087, 7.57], [9.11, 6.972, 10.316], [4.16, 0.255, 6.442], [5.475, 5.844, 8.466], [0.564, 1.914, 12.862], [4.175, 7.852, 7.048], [10.364, 5.351, 6.68], [8.543, 8.26, 6.517], [1.026, 4.237, 6.823], [4.971, 9.503, 13.628], [6.048, 3.044, 12.946], [4.233, 2.712, 5.298], [8.551, 3.612, 11.548], [5.255, 3.833, 5.913], [5.86, 3.747, 18.226], [6.395, 1.069, 24.647], [5.306, 2.853, 20.074], [6.398, 4.568, 24.657], [1.144, 1.067, 24.647], [5.696, 1.762, 16.228], [2.439, 9.809, 24.278], [8.564, 6.291, 20.402], [3.495, 6.469, 20.617], [9.165, 2.817, 22.888], [3.367, 2.872, 19.892], [-0.151, 9.833, 18.806], [0.654, 0.389, 16.667], [8.836, 8.069, 24.699], [6.443, 6.315, 22.695], [3.307, 9.156, 18.82], [5.121, 1.086, 21.102], [6.44, 9.818, 22.69], [0.124, 6.373, 20.241], [2.423, 10.596, 19.78], [2.235, 8.411, 17.218], [2.065, 6.408, 15.171], [6.444, 2.825, 22.693], [0.118, 3.279, 16.398], [6.841, 8.257, 17.889], [1.192, 6.313, 22.695], [2.442, 2.812, 24.281], [6.396, 8.07, 24.648], [6.527, 10.197, 20.477], [3.72, 6.872, 18.686], [7.691, 9.815, 24.273], [3.912, 9.811, 22.888], [-0.222, 1.066, 23.173], [7.692, 2.815, 24.277], [7.707, 8.94, 19.468], [7.692, 6.316, 24.28], [2.44, 6.31, 24.282], [-0.223, 8.066, 23.174], [3.585, 8.063, 24.705], [1.559, 3.102, 20.54], [3.59, 4.561, 24.707], [1.937, 5.15, 20.292], [5.026, 8.063, 23.177], [-0.186, 8.123, 21.109], [3.914, 6.313, 22.894], [7.859, 10.168, 15.194], [1.143, 8.062, 24.65], [-0.22, 4.566, 23.178], [8.576, 8.612, 16.646], [0.03, 8.622, 17.295], [8.836, 1.063, 24.698], [9.163, 9.817, 22.882], [6.45, 6.457, 18.82], [3.584, 1.058, 24.7], [1.194, 2.822, 22.694], [4.936, 4.832, 20.971], [10.215, 4.311, 21.01], [7.274, 4.007, 20.473], [0.777, 9.885, 20.553], [5.031, 4.565, 23.181], [0.65, 8.687, 15.181], [8.897, 2.728, 20.373], [2.264, 8.068, 20.385], [3.916, 2.815, 22.894], [1.19, 9.814, 22.691], [8.84, 4.564, 24.701], [5.026, 1.063, 23.175], [5.186, 7.62, 21.066], [2.408, 0.337, 15.574], [1.147, 4.565, 24.656], [5.105, 7.359, 16.466], [9.164, 6.316, 22.891], [0.337, 8.657, 12.122], [0.35, 2.563, 19.03], [6.349, 9.25, 14.392], [6.276, 5.685, 13.088], [1.536, 1.217, 13.941], [7.548, 4.035, 15.72], [6.8, 5.948, 20.531], [10.118, 1.85, 17.354], [5.265, 9.265, 18.983], [2.174, 7.192, 12.515], [8.484, 2.758, 18.379], [10.016, 6.071, 13.922], [4.645, 5.988, 11.306], [7.854, 1.127, 20.686], [2.009, 3.895, 15.207], [3.639, 9.706, 14.498], [4.745, 4.318, 12.246], [8.362, 4.317, 13.622], [6.976, 2.907, 17.07], [0.064, 1.267, 21.099], [6.425, 9.958, 16.826], [2.934, 2.164, 15.922], [8.501, 1.287, 16.435], [3.46, 6.739, 16.794], [0.891, 7.305, 14.006], [10.158, 0.793, 12.104], [0.084, 6.937, 18.37]]}, "run_times": ["melt and quench of 2 cells with the learned potential PET-MAD, 64 runs (171 atoms): 2,318 to 5,538 s each on 4 vCPUs (AMD EPYC, Intel Xeon).", "r²SCAN relaxation, 128 runs (171 atoms): 137 to 704 s each on 16 vCPUs (AMD EPYC, Intel Xeon).", "HSE06 single point, 4 runs (171 atoms): 494 to 1,164 s each on 16 vCPUs (AMD EPYC, Intel Xeon)."]}